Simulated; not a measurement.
{"formula": "RbCu2ICl2", "space_group": "P2_1/m", "property": "electric field gradients and quadrupole couplings", "method": {"name": "r²SCAN+rVV10", "program": "dft", "known_error": "In our tests on 74 crystals, 83 quadrupole couplings of various elements lay typically 10% from the measured ones, and within 25% four times in five, though small ones can be far off."}, "notes": ["The gradients are for atoms at rest. Vzz is the tensor's principal value of largest size. A coupling is the size of eQVzz/h, for the isotope's tabulated quadrupole moment Q (Stone, IAEA, INDC(NDS)-0833, 2021). A site's number counts its element's sites in the structure's order.", "Spin–orbit coupling is left out, which can move the gradients at and beside I. In our tests it moved some heavy elements' by next to nothing, and Bi's in Bi₂Se₃ by over half.", "The remaining notes are on the crystal's structure and ground state.", "r²SCAN+rVV10 puts Cu's and Ag's filled d levels too high, so such a compound's gap is typically 1 to 2 eV too narrow, and can close."], "values": {"sites": {"Rb": {"Vzz_1e21_V_per_m2": 1.69, "asymmetry": 0.02, "isotope": "87Rb", "quadrupole_coupling_size_MHz": 5.44, "highest_NQR_line_MHz": 2.72}, "Cu": {"Vzz_1e21_V_per_m2": 2.65, "asymmetry": 0.55, "Vzz_axis": "at 84° to its shortest bond (to Cl)", "isotope": "63Cu", "quadrupole_coupling_size_MHz": 14.1, "highest_NQR_line_MHz": 7.38}, "I": {"Vzz_1e21_V_per_m2": 31.6, "asymmetry": 0.27, "isotope": "127I", "quadrupole_coupling_size_MHz": 526, "highest_NQR_line_MHz": 156}, "Cl1": {"Vzz_1e21_V_per_m2": 8.56, "asymmetry": 0.77, "isotope": "35Cl", "quadrupole_coupling_size_MHz": 16.9, "highest_NQR_line_MHz": 9.26}, "Cl2": {"Vzz_1e21_V_per_m2": 9.02, "asymmetry": 0.73, "isotope": "35Cl", "quadrupole_coupling_size_MHz": 17.8, "highest_NQR_line_MHz": 9.67}}}, "structure": {"cell": {"a": 7.373, "b": 5.271, "c": 8.494, "beta": 110.8}, "sites": [["Rb", "2e", 0.1718, 0.25, 0.3654], ["Cu", "4f", 0.3897, 0.5015, 0.8473], ["I", "2e", 0.721, 0.25, 0.9269], ["Cl", "2e", 0.1103, 0.25, 0.7241], ["Cl", "2e", 0.6213, 0.25, 0.3865]], "relaxed_in": "r²SCAN+rVV10", "starting_structure": "a calculated one, made by putting other elements into a structure from the Materials Project or the Crystallography Open Database and relaxing it with the learned potential PET-OMat"}, "ground_state": {"method": "r²SCAN+rVV10", "program": "dft", "energy_above_hull_meV_per_atom": 0, "magnetic_order": "none"}, "notes_on_the_results": {"notes": ["By Löwdin's projections, Cu's d orbitals hold 9.88 electrons, and dxy + dx²−y² − (dxz + dyz)/2 − dz² is +0.01, with z along the axis of Vzz. These counts move charge from anions to cations, so they compare only between sites with like neighbours, and to about 0.03 electron. A positive imbalance makes Vzz more positive, but uneven p orbitals, which aren't counted, often outweigh it."]}, "run_times": {"this_property": ["r²SCAN+rVV10 single point with electric field gradients (12 atoms, 120 k-points): 7 s on 16 vCPUs (AMD EPYC).", "r²SCAN+rVV10 single point (12 atoms, 120 k-points): 16 s on 16 vCPUs (Intel Xeon).", "Together these used 6.1 vCPU-minutes."]}}